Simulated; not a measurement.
{"material": "Au on β-Ga₂O₃(010)", "family": "contacts to zinc oxide and gallium oxide", "design": {"semiconductor": "beta-Ga2O3", "face": "(010)", "contact": "Au"}, "name": "Au on β-Ga₂O₃(010)", "semiconductor": "beta-Ga2O3", "semiconductor_face": "(010)", "contact": "Au", "contact_structure": "fcc", "contact_space_group": "Fm-3m", "spin": "none, so any magnetic order is left out", "terminating_element": null, "segregated_element": null, "method": "Periodic cells of alternating semiconductor and contact, each with two interfaces and its own orientation of the contact, which takes the strain. The learned potential PET-MAD chose each cell's endings and arrangement. The DFT code then relaxed all but the semiconductor's middle in r²SCAN (PAW, 480 eV). A barrier joins r²SCAN's Fermi level to the bulk's HSE06 band edges through the electrostatic potential in that middle. It and the interface energy are means of the cell's two interfaces. The interface energy is against the bulk semiconductor and the strained contact, whose strain energy is the learned potential's, at the chemical potentials given, which are in the middle of any range that is left free, and against the pure element for any added atoms. That with no reservoir has each cell at the potentials that favour it least, of those that the two crystals allow. A relaxation has settled once its forces are under 0.12 eV/Å and the next step promises under 0.03 eV, or once they are under 0.35 eV/Å and two steps have gained under 0.03 eV.", "check_against_measurements": {"summary": "This method failed its comparison with measurements on such contacts. Against published electron barriers of 28 contacts on ZnO and β-Ga₂O₃, it was 0.57 eV off (root mean square), and 0.28 eV too low on average. The difference between two contacts was 0.75 eV off, which is worse than the 0.25 eV of predicting none, as it makes barriers vary with the metal far more than measured ones do. Compounds and interface energies are unchecked. That comparison came before the search was made to favour stoichiometric faces, and a rerun of most of its cases was still worse than predicting none. The calculated gaps of ZnO and β-Ga₂O₃ are only 2.50 and 4.19 eV, against a measured 3.35 (as quoted in Allen's thesis, University of Canterbury, 2008) and 4.88 (as quoted by Mock et al., Physical Review B 96, 245205, 2017), so hole barriers are probably too low. So these values are this method's, and aren't known to be a real contact's.", "properties": {}}, "notes": ["every interface is clean and at 0 K; the search lets the outer 3 to 4 Å of each crystal mix, which for a reactive metal can take up most or all of the contact, as that may be only 11 Å thick", "the search is short and can miss the lowest arrangement, and the barriers have no image lowering or band bending", "the k-mesh is shifted to leave out the zone's centre, so states at a band's very edge aren't sampled; a negative barrier means that the Fermi level lies in the band, and its size is rough", "in choosing the cells, any more or less O than a stoichiometric face has was priced at whichever end of the semiconductor's range of chemical potentials favours it least"], "caution": "Some of these results are doubtful; see the notes after them.", "electron_barrier_eV": 1.45, "hole_barrier_eV": 2.74, "hse06_band_gap_eV": 4.19, "interface_energy_J_per_m2": 1.98, "interface_energy_with_no_reservoir_J_per_m2": 1.98, "values_are": "means over the cells", "cells_without_a_result": 0, "barrier_standard_error_eV": 0.3, "barrier_standard_error_is": "from these cells' scatter", "chemical_potentials_against_the_elements_eV": {"Ga": -2.61, "O": -1.74, "Au": 0.0}, "cells": [{"contact_face": "(100)", "contact_strains_percent": [2.0, -0.4], "area_angstrom2": 69.1, "formula": "Au56Ga68O102", "electron_barrier_eV": 1.74, "hole_barrier_eV": 2.44, "interface_energy_J_per_m2": 1.97, "k_mesh": [6, 2, 1], "largest_force_eV_per_angstrom": 0.026, "relaxation_settled": true, "thickest_mixed_layer_angstrom": 0.0, "contact_atoms": 56, "contact_atoms_over_3.6_angstrom_from_the_semiconductors": 40, "structure_from_the_learned_potential": {"lattice_angstrom": [[5.808, 0.0, 0.0], [2.884, 11.902, 0.0], [0.004, -2.979, 41.028]], "species": ["Au", "Au", "Au", "Au", "Au", "Au", "Au", "Au", "Au", "Au", "Au", "Au", "Au", "Au", "Au", "Au", "Ga", "Ga", "O", "O", "O", "O", "O", "O", "Ga", "Ga", "O", "O", "Ga", "Ga", "Ga", "Ga", "O", "O", "O", "O", "Ga", "Ga", "O", "O", "O", "O", "O", "O", "Ga", "Ga", "O", "O", "Ga", "Ga", "Ga", "Ga", "O", "O", "O", "O", "Ga", "Ga", "Ga", "Ga", "O", "O", "O", "O", "O", "O", "Ga", "Ga", "Ga", "Ga", "O", "O", "O", "O", "O", "O", "Ga", "Ga", "Ga", "Ga", "O", "O", "O", "O", "O", "O", "Ga", "Ga", "Ga", "Ga", "O", "O", "O", "O", "O", "O", "Ga", "Ga", "Ga", "Ga", "O", "O", "O", "O", "O", "O", "Ga", "Ga", "Ga", "Ga", "O", "O", "O", "O", "O", "O", "Ga", "Ga", "Ga", "Ga", "O", "O", "O", "O", "O", "O", "Ga", "Ga", "Ga", "Ga", "O", "O", "O", "O", "O", "O", "Ga", "Ga", "Ga", "Ga", "O", "O", "O", "O", "O", "O", "O", "O", "O", "O", "Ga", "Ga", "Ga", "Ga", "O", "O", "Ga", "Ga", "O", "O", "O", "O", "O", "O", "Ga", "Ga", "O", "O", "O", "O", "Ga", "Ga", "Ga", "Ga", "O", "O", "Ga", "Ga", "O", "O", "O", "O", "O", "O", "Ga", "Ga", "Au", "Au", "Au", "Au", "Au", "Au", "Au", "Au", "Au", "Au", "Au", "Au", "Au", "Au", "Au", "Au", "Au", "Au", "Au", "Au", "Au", "Au", "Au", "Au", "Au", "Au", "Au", "Au", "Au", "Au", "Au", "Au", "Au", "Au", "Au", "Au", "Au", "Au", "Au", "Au"], "cartesian_positions_angstrom": [[4.361, 7.458, -16.416], [1.476, 4.444, -16.415], [4.429, 4.452, -16.409], [7.311, 7.452, -16.408], [1.496, 1.489, -16.384], [7.278, 10.409, -16.383], [4.399, 1.465, -16.356], [4.374, 10.434, -16.354], [3.005, 3.129, -14.433], [5.789, 8.766, -14.43], [3.004, 6.043, -14.409], [5.91, 5.846, -14.405], [2.919, 11.902, -14.349], [5.821, 11.898, -14.267], [5.956, 3.032, -14.248], [2.836, 8.855, -14.248], [4.427, 10.88, -12.314], [4.27, 1.026, -12.312], [5.774, 6.047, -12.18], [2.848, 5.858, -12.177], [2.924, 9.816, -12.181], [5.779, 2.079, -12.185], [5.903, 9.704, -12.091], [2.793, 2.198, -12.076], [2.96, 4.058, -11.85], [5.721, 7.847, -11.846], [4.31, 0.014, -10.754], [4.39, 11.885, -10.754], [7.441, 10.0, -10.74], [1.255, 1.897, -10.738], [5.798, 4.97, -10.681], [2.892, 6.93, -10.678], [7.182, 8.001, -10.608], [1.504, 3.898, -10.606], [4.241, 4.03, -10.507], [4.442, 7.881, -10.502], [4.326, 1.051, -9.194], [4.365, 10.847, -9.195], [2.739, 9.994, -9.162], [5.952, 1.906, -9.164], [2.763, 2.067, -9.142], [5.929, 9.832, -9.143], [5.86, 5.94, -9.105], [2.833, 5.962, -9.101], [2.996, 4.034, -8.998], [5.695, 7.867, -8.998], [4.299, 0.058, -7.637], [4.395, 11.842, -7.639], [7.34, 10.044, -7.624], [1.351, 1.856, -7.625], [5.816, 4.876, -7.599], [2.876, 7.026, -7.596], [1.575, 3.866, -7.592], [7.116, 8.033, -7.591], [4.218, 3.979, -7.543], [4.473, 7.924, -7.543], [4.342, 10.831, -6.092], [4.349, 1.071, -6.092], [2.98, 4.053, -6.046], [5.71, 7.848, -6.046], [2.725, 9.962, -6.094], [5.966, 1.941, -6.095], [5.925, 9.843, -6.082], [2.766, 2.058, -6.081], [2.838, 5.99, -6.078], [5.858, 5.911, -6.079], [5.802, 4.873, -4.557], [2.89, 7.029, -4.557], [7.328, 10.013, -4.557], [1.364, 1.888, -4.557], [4.192, 3.996, -4.557], [4.5, 7.906, -4.557], [1.58, 3.888, -4.557], [7.111, 8.013, -4.557], [4.309, 0.045, -4.557], [4.382, 11.857, -4.557], [4.339, 10.824, -3.038], [4.352, 1.078, -3.038], [2.982, 4.062, -3.038], [5.709, 7.839, -3.038], [2.729, 9.947, -3.038], [5.962, 1.955, -3.038], [5.926, 9.839, -3.038], [2.766, 2.062, -3.038], [2.847, 5.996, -3.038], [5.844, 5.906, -3.038], [5.802, 4.873, -1.519], [2.89, 7.029, -1.519], [7.328, 10.013, -1.519], [1.364, 1.888, -1.519], [4.192, 3.996, -1.519], [4.5, 7.906, -1.519], [1.58, 3.888, -1.519], [7.111, 8.013, -1.519], [4.309, 0.045, -1.519], [4.382, 11.857, -1.519], [4.339, 10.824, 0.0], [4.352, 1.078, 0.0], [2.982, 4.062, 0.0], [5.709, 7.839, 0.0], [2.729, 9.947, 0.0], [5.962, 1.955, 0.0], [5.926, 9.839, 0.0], [2.766, 2.062, 0.0], [2.847, 5.996, 0.0], [5.844, 5.906, 0.0], [5.802, 4.873, 1.519], [2.89, 7.029, 1.519], [7.328, 10.013, 1.519], [1.364, 1.888, 1.519], [4.192, 3.996, 1.519], [4.5, 7.906, 1.519], [1.58, 3.888, 1.519], [7.111, 8.013, 1.519], [4.309, 0.045, 1.519], [4.382, 11.857, 1.519], [4.339, 10.824, 3.038], [4.352, 1.078, 3.038], [2.982, 4.062, 3.038], [5.709, 7.839, 3.038], [2.729, 9.947, 3.038], [5.962, 1.955, 3.038], [5.926, 9.839, 3.038], [2.766, 2.062, 3.038], [2.847, 5.996, 3.038], [5.844, 5.906, 3.038], [5.802, 4.873, 4.557], [2.89, 7.029, 4.557], [7.328, 10.013, 4.557], [1.364, 1.888, 4.557], [4.192, 3.996, 4.557], [4.5, 7.906, 4.557], [1.58, 3.888, 4.557], [7.111, 8.013, 4.557], [4.309, 0.045, 4.557], [4.382, 11.857, 4.557], [4.342, 10.831, 6.092], [4.35, 1.071, 6.092], [2.981, 4.054, 6.048], [5.711, 7.848, 6.046], [2.724, 9.962, 6.094], [5.966, 1.942, 6.094], [5.926, 9.843, 6.082], [2.766, 2.058, 6.084], [2.838, 5.991, 6.079], [5.858, 5.911, 6.078], [4.473, 7.924, 7.542], [4.219, 3.98, 7.544], [1.576, 3.867, 7.593], [7.117, 8.035, 7.594], [2.876, 7.026, 7.598], [5.817, 4.877, 7.598], [1.352, 1.857, 7.624], [7.341, 10.045, 7.626], [4.396, 11.843, 7.637], [4.3, 0.059, 7.638], [5.695, 7.868, 8.998], [2.997, 4.036, 9.0], [2.833, 5.964, 9.105], [5.863, 5.941, 9.104], [5.931, 9.833, 9.142], [2.764, 2.07, 9.144], [5.952, 1.91, 9.161], [2.741, 9.994, 9.163], [4.367, 10.848, 9.193], [4.327, 1.054, 9.194], [4.446, 7.88, 10.504], [4.242, 4.031, 10.508], [1.506, 3.899, 10.608], [7.184, 8.004, 10.613], [5.8, 4.972, 10.681], [2.893, 6.933, 10.681], [1.256, 1.899, 10.735], [7.444, 10.003, 10.742], [4.392, 11.887, 10.75], [4.313, 0.016, 10.753], [5.723, 7.851, 11.851], [2.963, 4.058, 11.854], [2.795, 2.197, 12.076], [5.906, 9.709, 12.088], [2.928, 9.822, 12.184], [5.78, 2.078, 12.183], [5.779, 6.049, 12.18], [2.85, 5.857, 12.179], [4.271, 1.027, 12.31], [4.431, 10.886, 12.313], [2.839, 8.858, 14.243], [5.952, 3.022, 14.248], [5.825, 11.899, 14.265], [0.04, -0.002, 14.348], [5.926, 5.836, 14.397], [3.021, 6.047, 14.404], [3.001, 3.132, 14.425], [5.792, 8.76, 14.423], [4.379, 10.431, 16.349], [4.402, 1.465, 16.351], [7.281, 10.408, 16.378], [7.315, 7.45, 16.403], [1.499, 1.488, 16.381], [4.432, 4.451, 16.403], [1.481, 4.444, 16.413], [4.366, 7.456, 16.413], [5.844, 5.954, 18.45], [2.94, 5.949, 18.452], [2.928, 8.939, 18.464], [0.041, -0.003, 18.44], [5.843, 2.96, 18.463], [5.827, 8.93, 18.441], [2.945, -0.002, 18.433], [2.948, 2.972, 18.439], [7.281, 7.442, 20.516], [4.385, 7.444, 20.514], [4.381, 10.414, 20.514], [1.496, 1.482, 20.508], [1.486, 4.462, 20.51], [7.275, 10.412, 20.511], [4.392, 1.48, 20.509], [4.391, 4.462, 20.511], [2.926, 8.924, 22.584], [5.83, 8.924, 22.59], [2.95, -0.005, 22.583], [2.942, 2.97, 22.573], [2.932, 5.962, 22.558], [0.038, -0.015, 22.56], [5.847, 2.976, 22.57], [5.831, 5.952, 22.583]]}, "structure_relaxed_in_r2scan": {"lattice_angstrom": [[5.808, 0.0, 0.0], [2.884, 11.902, 0.0], [0.012, -2.991, 40.879]], "species": ["Au", "Au", "Au", "Au", "Au", "Au", "Au", "Au", "Au", "Au", "Au", "Au", "Au", "Au", "Au", "Au", "Ga", "Ga", "O", "O", "O", "O", "O", "O", "Ga", "Ga", "O", "O", "Ga", "Ga", "Ga", "Ga", "O", "O", "O", "O", "Ga", "Ga", "O", "O", "O", "O", "O", "O", "Ga", "Ga", "O", "O", "Ga", "Ga", "Ga", "Ga", "O", "O", "O", "O", "Ga", "Ga", "Ga", "Ga", "O", "O", "O", "O", "O", "O", "Ga", "Ga", "Ga", "Ga", "O", "O", "O", "O", "O", "O", "Ga", "Ga", "Ga", "Ga", "O", "O", "O", "O", "O", "O", "Ga", "Ga", "Ga", "Ga", "O", "O", "O", "O", "O", "O", "Ga", "Ga", "Ga", "Ga", "O", "O", "O", "O", "O", "O", "Ga", "Ga", "Ga", "Ga", "O", "O", "O", "O", "O", "O", "Ga", "Ga", "Ga", "Ga", "O", "O", "O", "O", "O", "O", "Ga", "Ga", "Ga", "Ga", "O", "O", "O", "O", "O", "O", "Ga", "Ga", "Ga", "Ga", "O", "O", "O", "O", "O", "O", "O", "O", "O", "O", "Ga", "Ga", "Ga", "Ga", "O", "O", "Ga", "Ga", "O", "O", "O", "O", "O", "O", "Ga", "Ga", "O", "O", "O", "O", "Ga", "Ga", "Ga", "Ga", "O", "O", "Ga", "Ga", "O", "O", "O", "O", "O", "O", "Ga", "Ga", "Au", "Au", "Au", "Au", "Au", "Au", "Au", "Au", "Au", "Au", "Au", "Au", "Au", "Au", "Au", "Au", "Au", "Au", "Au", "Au", "Au", "Au", "Au", "Au", "Au", "Au", "Au", "Au", "Au", "Au", "Au", "Au", "Au", "Au", "Au", "Au", "Au", "Au", "Au", "Au"], "cartesian_positions_angstrom": [[4.358, 7.463, -16.408], [1.478, 4.437, -16.4], [4.421, 4.436, -16.388], [7.297, 7.452, -16.407], [1.478, 1.485, -16.336], [7.276, 10.424, -16.35], [4.396, 1.463, -16.33], [4.358, 10.443, -16.333], [2.978, 3.113, -14.426], [5.783, 8.782, -14.429], [2.986, 6.025, -14.424], [5.881, 5.9, -14.431], [2.914, 11.893, -14.308], [5.82, 11.889, -14.266], [5.92, 3.06, -14.27], [2.835, 8.833, -14.278], [4.423, 10.869, -12.292], [4.276, 1.03, -12.299], [5.792, 6.05, -12.177], [2.857, 5.843, -12.175], [2.927, 9.809, -12.157], [5.779, 2.087, -12.172], [5.894, 9.7, -12.055], [2.804, 2.207, -12.068], [2.973, 4.056, -11.831], [5.72, 7.846, -11.841], [4.31, 0.011, -10.74], [4.393, 11.895, -10.74], [7.447, 9.996, -10.746], [1.249, 1.907, -10.745], [5.806, 4.978, -10.682], [2.89, 6.924, -10.684], [7.179, 7.996, -10.594], [1.513, 3.901, -10.587], [4.253, 4.03, -10.49], [4.443, 7.869, -10.494], [4.33, 1.051, -9.193], [4.364, 10.851, -9.193], [2.737, 9.998, -9.155], [5.956, 1.904, -9.156], [2.766, 2.07, -9.123], [5.927, 9.833, -9.123], [5.862, 5.942, -9.098], [2.834, 5.96, -9.099], [2.998, 4.034, -8.996], [5.697, 7.868, -9.0], [4.301, 0.058, -7.634], [4.391, 11.844, -7.634], [7.337, 10.042, -7.627], [1.355, 1.86, -7.627], [5.815, 4.884, -7.595], [2.879, 7.018, -7.597], [1.576, 3.871, -7.58], [7.118, 8.031, -7.582], [4.218, 3.987, -7.535], [4.476, 7.915, -7.538], [4.341, 10.833, -6.094], [4.351, 1.068, -6.095], [2.978, 4.05, -6.048], [5.713, 7.852, -6.049], [2.722, 9.968, -6.091], [5.97, 1.933, -6.091], [5.927, 9.847, -6.074], [2.765, 2.055, -6.074], [2.838, 5.988, -6.073], [5.855, 5.914, -6.072], [5.802, 4.873, -4.557], [2.89, 7.029, -4.557], [7.328, 10.013, -4.557], [1.364, 1.888, -4.557], [4.192, 3.996, -4.557], [4.5, 7.906, -4.557], [1.58, 3.888, -4.557], [7.111, 8.013, -4.557], [4.309, 0.045, -4.557], [4.382, 11.857, -4.557], [4.339, 10.824, -3.038], [4.352, 1.078, -3.038], [2.982, 4.062, -3.038], [5.709, 7.839, -3.038], [2.729, 9.947, -3.038], [5.962, 1.955, -3.038], [5.926, 9.839, -3.038], [2.766, 2.062, -3.038], [2.847, 5.996, -3.038], [5.844, 5.906, -3.038], [5.802, 4.873, -1.519], [2.89, 7.029, -1.519], [7.328, 10.013, -1.519], [1.364, 1.888, -1.519], [4.192, 3.996, -1.519], [4.5, 7.906, -1.519], [1.58, 3.888, -1.519], [7.111, 8.013, -1.519], [4.309, 0.045, -1.519], [4.382, 11.857, -1.519], [4.339, 10.824, 0.0], [4.352, 1.078, 0.0], [2.982, 4.062, 0.0], [5.709, 7.839, 0.0], [2.729, 9.947, 0.0], [5.962, 1.955, 0.0], [5.926, 9.839, 0.0], [2.766, 2.062, 0.0], [2.847, 5.996, 0.0], [5.844, 5.906, 0.0], [5.802, 4.873, 1.519], [2.89, 7.029, 1.519], [7.328, 10.013, 1.519], [1.364, 1.888, 1.519], [4.192, 3.996, 1.519], [4.5, 7.906, 1.519], [1.58, 3.888, 1.519], [7.111, 8.013, 1.519], [4.309, 0.045, 1.519], [4.382, 11.857, 1.519], [4.339, 10.824, 3.038], [4.352, 1.078, 3.038], [2.982, 4.062, 3.038], [5.709, 7.839, 3.038], [2.729, 9.947, 3.038], [5.962, 1.955, 3.038], [5.926, 9.839, 3.038], [2.766, 2.062, 3.038], [2.847, 5.996, 3.038], [5.844, 5.906, 3.038], [5.802, 4.873, 4.557], [2.89, 7.029, 4.557], [7.328, 10.013, 4.557], [1.364, 1.888, 4.557], [4.192, 3.996, 4.557], [4.5, 7.906, 4.557], [1.58, 3.888, 4.557], [7.111, 8.013, 4.557], [4.309, 0.045, 4.557], [4.382, 11.857, 4.557], [4.342, 10.834, 6.095], [4.351, 1.068, 6.095], [2.98, 4.05, 6.049], [5.714, 7.852, 6.047], [2.722, 9.969, 6.091], [5.97, 1.933, 6.091], [5.926, 9.847, 6.074], [2.766, 2.055, 6.074], [2.838, 5.987, 6.072], [5.854, 5.914, 6.073], [4.474, 7.915, 7.534], [4.219, 3.988, 7.538], [1.575, 3.871, 7.583], [7.118, 8.031, 7.58], [2.878, 7.017, 7.595], [5.815, 4.885, 7.597], [1.356, 1.861, 7.627], [7.338, 10.041, 7.628], [4.392, 11.845, 7.634], [4.302, 0.057, 7.635], [5.696, 7.87, 8.995], [2.998, 4.034, 9.001], [2.834, 5.961, 9.097], [5.861, 5.944, 9.099], [5.928, 9.832, 9.122], [2.769, 2.069, 9.123], [5.957, 1.903, 9.156], [2.739, 9.999, 9.157], [4.366, 10.851, 9.192], [4.331, 1.048, 9.194], [4.44, 7.877, 10.487], [4.251, 4.038, 10.496], [1.514, 3.906, 10.59], [7.184, 8.001, 10.589], [5.807, 4.98, 10.684], [2.891, 6.923, 10.682], [1.254, 1.906, 10.743], [7.456, 9.994, 10.752], [4.393, 11.891, 10.74], [4.308, 0.005, 10.743], [5.72, 7.848, 11.827], [2.972, 4.058, 11.84], [2.807, 2.205, 12.052], [5.899, 9.694, 12.075], [2.931, 9.815, 12.171], [5.779, 2.092, 12.158], [5.799, 6.06, 12.176], [2.863, 5.852, 12.177], [4.279, 1.04, 12.29], [4.431, 10.877, 12.3], [2.835, 8.842, 14.275], [5.924, 3.059, 14.285], [5.805, 11.915, 14.266], [0.021, 0.014, 14.31], [5.882, 5.875, 14.426], [2.99, 6.005, 14.432], [2.976, 3.121, 14.437], [5.779, 8.79, 14.429], [4.359, 10.441, 16.332], [4.397, 1.46, 16.339], [7.276, 10.419, 16.339], [7.303, 7.464, 16.398], [1.48, 1.48, 16.358], [4.424, 4.443, 16.406], [1.483, 4.452, 16.416], [4.363, 7.468, 16.399], [5.845, 5.951, 18.421], [2.942, 5.944, 18.423], [2.926, 8.944, 18.413], [0.035, 0.0, 18.416], [5.841, 2.953, 18.419], [5.824, 8.942, 18.396], [2.942, 0.004, 18.39], [2.945, 2.962, 18.399], [7.28, 7.432, 20.438], [4.389, 7.428, 20.433], [4.385, 10.411, 20.446], [1.497, 1.484, 20.447], [1.488, 4.458, 20.442], [7.271, 10.405, 20.439], [4.388, 1.487, 20.451], [4.392, 4.458, 20.443], [2.928, 8.913, 22.469], [5.828, 8.91, 22.495], [2.953, -0.027, 22.488], [2.945, 2.963, 22.464], [2.934, 5.962, 22.466], [0.041, -0.03, 22.47], [5.847, 2.97, 22.462], [5.833, 5.954, 22.486]]}}, {"contact_face": "(110)", "contact_strains_percent": [-0.4, -3.8], "area_angstrom2": 69.1, "formula": "Au53Ga64O96", "electron_barrier_eV": 1.15, "hole_barrier_eV": 3.04, "interface_energy_J_per_m2": 1.98, "rough_electron_barriers_at_the_semiconductors_upper_and_lower_faces_from_the_field_in_its_middle_eV": [1.74, 0.56], "k_mesh": [6, 2, 1], "largest_force_eV_per_angstrom": 0.043, "relaxation_settled": true, "thickest_mixed_layer_angstrom": 0.0, "contact_atoms": 53, "contact_atoms_over_3.6_angstrom_from_the_semiconductors": 39, "structure_from_the_learned_potential": {"lattice_angstrom": [[5.808, 0.0, 0.0], [2.884, 11.902, 0.0], [-1.634, -1.883, 39.352]], "species": ["Au", "Au", "Au", "Au", "Au", "Au", "Au", "Au", "Au", "Au", "Au", "Au", "Au", "Au", "Au", "Au", "Au", "Au", "O", "O", "Ga", "O", "Ga", "O", "O", "Ga", "O", "Ga", "Ga", "O", "Ga", "O", "O", "O", "O", "O", "Ga", "Ga", "O", "O", "O", "Ga", "Ga", "O", "Ga", "O", "O", "Ga", "Ga", "Ga", "Ga", "Ga", "O", "O", "O", "O", "O", "O", "Ga", "Ga", "Ga", "Ga", "O", "O", "O", "O", "O", "O", "Ga", "Ga", "Ga", "Ga", "O", "O", "O", "O", "O", "O", "Ga", "Ga", "Ga", "Ga", "O", "O", "O", "O", "O", "O", "Ga", "Ga", "Ga", "Ga", "O", "O", "O", "O", "O", "O", "Ga", "Ga", "Ga", "Ga", "O", "O", "O", "O", "O", "O", "Ga", "Ga", "Ga", "Ga", "O", "O", "O", "O", "O", "O", "Ga", "Ga", "Ga", "Ga", "O", "O", "O", "O", "O", "O", "Ga", "Ga", "Ga", "Ga", "O", "O", "O", "O", "O", "O", "O", "O", "O", "O", "Ga", "Ga", "Ga", "Ga", "O", "O", "Ga", "Ga", "O", "O", "O", "O", "Ga", "O", "O", "Ga", "O", "O", "O", "O", "Ga", "O", "Ga", "Ga", "Ga", "O", "Ga", "Ga", "O", "Ga", "O", "O", "O", "O", "O", "Ga", "Au", "Au", "Au", "Au", "Au", "Au", "Au", "Au", "Au", "Au", "Au", "Au", "Au", "Au", "Au", "Au", "Au", "Au", "Au", "Au", "Au", "Au", "Au", "Au", "Au", "Au", "Au", "Au", "Au", "Au", "Au", "Au", "Au", "Au", "Au"], "cartesian_positions_angstrom": [[1.737, 4.885, -16.231], [4.64, 4.92, -16.179], [4.647, 9.083, -16.106], [7.549, 9.079, -16.083], [1.745, 0.823, -15.964], [4.654, 0.805, -15.877], [3.186, 2.865, -14.518], [6.101, 2.87, -14.509], [6.098, 7.228, -14.576], [3.219, 7.262, -14.551], [6.054, 10.837, -14.266], [3.2, 10.821, -14.245], [1.777, 5.094, -13.541], [4.663, 5.051, -13.518], [1.709, 1.081, -12.932], [4.616, 1.049, -12.875], [7.538, 8.935, -12.703], [4.668, 9.054, -12.617], [1.861, 6.435, -11.592], [4.713, 4.993, -11.303], [3.551, 6.389, -10.837], [4.43, 0.159, -10.782], [6.444, 5.317, -10.751], [1.574, 0.114, -10.712], [4.633, 7.848, -10.653], [7.37, 10.223, -10.644], [1.739, 3.829, -10.508], [1.482, 1.938, -10.442], [4.385, 10.899, -9.283], [5.962, 9.831, -9.266], [4.439, 1.056, -9.205], [2.774, 9.988, -9.187], [2.898, 2.099, -9.094], [3.029, 5.902, -9.101], [5.989, 2.029, -9.065], [6.021, 6.014, -9.068], [5.587, 7.903, -9.037], [2.869, 4.031, -8.925], [4.412, 11.834, -7.657], [4.338, 0.043, -7.653], [7.118, 8.067, -7.681], [2.856, 7.032, -7.646], [5.781, 4.9, -7.617], [4.21, 3.968, -7.566], [7.399, 10.028, -7.607], [4.45, 7.954, -7.554], [1.545, 3.872, -7.528], [1.342, 1.844, -7.513], [4.361, 10.829, -6.094], [4.333, 1.047, -6.093], [2.98, 4.08, -6.024], [5.702, 7.85, -6.043], [2.75, 9.949, -6.087], [5.937, 1.938, -6.06], [5.945, 9.838, -6.115], [2.758, 2.052, -6.091], [2.827, 6.014, -6.107], [5.838, 5.921, -6.088], [5.802, 4.873, -4.557], [2.89, 7.029, -4.557], [7.328, 10.013, -4.557], [1.364, 1.888, -4.557], [4.192, 3.996, -4.557], [4.5, 7.906, -4.557], [1.58, 3.888, -4.557], [7.111, 8.013, -4.557], [4.309, 0.045, -4.557], [4.382, 11.857, -4.557], [4.339, 10.824, -3.038], [4.352, 1.078, -3.038], [2.982, 4.062, -3.038], [5.709, 7.839, -3.038], [2.729, 9.947, -3.038], [5.962, 1.955, -3.038], [5.926, 9.839, -3.038], [2.766, 2.062, -3.038], [2.847, 5.996, -3.038], [5.844, 5.906, -3.038], [5.802, 4.873, -1.519], [2.89, 7.029, -1.519], [7.328, 10.013, -1.519], [1.364, 1.888, -1.519], [4.192, 3.996, -1.519], [4.5, 7.906, -1.519], [1.58, 3.888, -1.519], [7.111, 8.013, -1.519], [4.309, 0.045, -1.519], [4.382, 11.857, -1.519], [4.339, 10.824, 0.0], [4.352, 1.078, 0.0], [2.982, 4.062, 0.0], [5.709, 7.839, 0.0], [2.729, 9.947, 0.0], [5.962, 1.955, 0.0], [5.926, 9.839, 0.0], [2.766, 2.062, 0.0], [2.847, 5.996, 0.0], [5.844, 5.906, 0.0], [5.802, 4.873, 1.519], [2.89, 7.029, 1.519], [7.328, 10.013, 1.519], [1.364, 1.888, 1.519], [4.192, 3.996, 1.519], [4.5, 7.906, 1.519], [1.58, 3.888, 1.519], [7.111, 8.013, 1.519], [4.309, 0.045, 1.519], [4.382, 11.857, 1.519], [4.339, 10.824, 3.038], [4.352, 1.078, 3.038], [2.982, 4.062, 3.038], [5.709, 7.839, 3.038], [2.729, 9.947, 3.038], [5.962, 1.955, 3.038], [5.926, 9.839, 3.038], [2.766, 2.062, 3.038], [2.847, 5.996, 3.038], [5.844, 5.906, 3.038], [5.802, 4.873, 4.557], [2.89, 7.029, 4.557], [7.328, 10.013, 4.557], [1.364, 1.888, 4.557], [4.192, 3.996, 4.557], [4.5, 7.906, 4.557], [1.58, 3.888, 4.557], [7.111, 8.013, 4.557], [4.309, 0.045, 4.557], [4.382, 11.857, 4.557], [4.342, 10.822, 6.076], [4.348, 1.074, 6.095], [2.983, 4.054, 6.049], [5.711, 7.842, 6.05], [2.725, 9.956, 6.091], [5.962, 1.951, 6.092], [5.926, 9.839, 6.084], [2.765, 2.061, 6.083], [2.843, 5.991, 6.083], [5.858, 5.906, 6.08], [4.22, 3.97, 7.55], [4.478, 7.917, 7.554], [7.122, 8.026, 7.594], [1.579, 3.865, 7.6], [7.337, 10.044, 7.616], [5.816, 4.869, 7.597], [1.348, 1.867, 7.623], [2.881, 7.016, 7.61], [4.4, 11.853, 7.606], [4.302, 0.066, 7.644], [5.71, 7.85, 9.008], [3.004, 4.028, 9.012], [5.861, 5.922, 9.106], [2.845, 5.95, 9.12], [2.741, 10.004, 9.144], [5.932, 9.827, 9.134], [4.37, 10.848, 9.137], [5.961, 1.911, 9.172], [2.764, 2.072, 9.162], [4.334, 1.06, 9.206], [4.472, 7.861, 10.528], [4.233, 4.019, 10.537], [7.209, 7.978, 10.581], [1.504, 3.89, 10.635], [5.793, 4.961, 10.688], [4.421, 11.886, 10.697], [2.917, 6.913, 10.704], [7.429, 10.008, 10.716], [1.272, 1.897, 10.752], [4.287, 0.032, 10.764], [5.784, 7.806, 11.855], [2.95, 4.066, 11.886], [5.944, 9.653, 12.063], [4.437, 10.726, 12.117], [2.874, 9.822, 12.146], [5.776, 1.968, 12.201], [5.87, 5.997, 12.196], [2.764, 2.254, 12.207], [2.93, 5.863, 12.247], [4.189, 1.035, 12.342], [6.029, 3.208, 13.948], [5.924, 11.378, 14.108], [2.927, 11.177, 14.189], [2.998, 6.937, 14.232], [5.899, 6.921, 14.351], [4.472, 1.336, 15.559], [4.466, 9.081, 15.453], [4.455, 4.83, 15.578], [1.55, 1.264, 15.58], [7.349, 9.024, 15.526], [1.591, 4.855, 15.601], [3.025, 6.932, 17.057], [5.903, 11.037, 17.044], [2.994, 11.01, 17.054], [3.014, 3.041, 17.229], [5.926, 3.06, 17.239], [5.914, 6.992, 17.148], [1.566, 1.05, 18.688], [4.47, 1.053, 18.686], [4.461, 5.026, 18.734], [4.451, 9.007, 18.565], [1.57, 5.029, 18.742], [7.37, 9.007, 18.568], [3.016, 3.007, 20.305], [5.919, 3.016, 20.282], [5.913, 7.071, 20.153], [5.904, 10.955, 20.132], [3.011, 7.074, 20.15], [3.0, 10.954, 20.128], [4.464, 5.117, 21.753], [1.559, 5.118, 21.756], [7.352, 9.058, 21.69], [4.457, 0.9, 21.775], [4.466, 9.059, 21.691], [1.571, 0.903, 21.775]]}, "structure_relaxed_in_r2scan": {"lattice_angstrom": [[5.808, 0.0, 0.0], [2.884, 11.902, 0.0], [-1.618, -1.946, 39.129]], "species": ["Au", "Au", "Au", "Au", "Au", "Au", "Au", "Au", "Au", "Au", "Au", "Au", "Au", "Au", "Au", "Au", "Au", "Au", "O", "O", "Ga", "O", "Ga", "O", "O", "Ga", "O", "Ga", "Ga", "O", "Ga", "O", "O", "O", "O", "O", "Ga", "Ga", "O", "O", "O", "Ga", "Ga", "O", "Ga", "O", "O", "Ga", "Ga", "Ga", "Ga", "Ga", "O", "O", "O", "O", "O", "O", "Ga", "Ga", "Ga", "Ga", "O", "O", "O", "O", "O", "O", "Ga", "Ga", "Ga", "Ga", "O", "O", "O", "O", "O", "O", "Ga", "Ga", "Ga", "Ga", "O", "O", "O", "O", "O", "O", "Ga", "Ga", "Ga", "Ga", "O", "O", "O", "O", "O", "O", "Ga", "Ga", "Ga", "Ga", "O", "O", "O", "O", "O", "O", "Ga", "Ga", "Ga", "Ga", "O", "O", "O", "O", "O", "O", "Ga", "Ga", "Ga", "Ga", "O", "O", "O", "O", "O", "O", "Ga", "Ga", "Ga", "Ga", "O", "O", "O", "O", "O", "O", "O", "O", "O", "O", "Ga", "Ga", "Ga", "Ga", "O", "O", "Ga", "Ga", "O", "O", "O", "O", "Ga", "O", "O", "Ga", "O", "O", "O", "O", "Ga", "O", "Ga", "Ga", "Ga", "O", "Ga", "Ga", "O", "Ga", "O", "O", "O", "O", "O", "Ga", "Au", "Au", "Au", "Au", "Au", "Au", "Au", "Au", "Au", "Au", "Au", "Au", "Au", "Au", "Au", "Au", "Au", "Au", "Au", "Au", "Au", "Au", "Au", "Au", "Au", "Au", "Au", "Au", "Au", "Au", "Au", "Au", "Au", "Au", "Au"], "cartesian_positions_angstrom": [[1.726, 4.959, -16.187], [4.636, 4.993, -16.137], [4.64, 9.143, -16.026], [7.533, 9.12, -16.025], [1.743, 0.919, -15.906], [4.65, 0.908, -15.845], [3.19, 2.916, -14.453], [6.103, 2.927, -14.441], [6.088, 7.243, -14.548], [3.205, 7.265, -14.542], [6.07, 10.893, -14.257], [3.182, 10.871, -14.249], [1.765, 5.12, -13.509], [4.654, 5.099, -13.482], [1.722, 1.066, -12.946], [4.639, 1.069, -12.897], [7.528, 8.959, -12.734], [4.645, 9.024, -12.739], [1.849, 6.408, -11.565], [4.686, 4.988, -11.25], [3.538, 6.408, -10.834], [4.406, 0.147, -10.768], [6.425, 5.304, -10.744], [1.552, 0.129, -10.691], [4.608, 7.865, -10.638], [7.392, 10.214, -10.668], [1.713, 3.81, -10.493], [1.454, 1.936, -10.426], [4.391, 10.898, -9.28], [5.969, 9.831, -9.236], [4.418, 1.041, -9.202], [2.779, 9.989, -9.176], [2.875, 2.091, -9.056], [3.022, 5.901, -9.09], [5.963, 2.025, -9.042], [6.03, 6.022, -9.054], [5.568, 7.907, -9.048], [2.867, 4.033, -8.936], [4.408, 11.837, -7.648], [4.33, 0.034, -7.64], [7.113, 8.059, -7.649], [2.853, 7.024, -7.642], [5.783, 4.908, -7.617], [4.208, 3.981, -7.561], [7.395, 10.022, -7.623], [4.449, 7.944, -7.545], [1.549, 3.879, -7.517], [1.344, 1.846, -7.519], [4.356, 10.83, -6.1], [4.335, 1.044, -6.099], [2.981, 4.076, -6.036], [5.706, 7.854, -6.055], [2.741, 9.961, -6.081], [5.942, 1.928, -6.052], [5.941, 9.842, -6.095], [2.759, 2.05, -6.073], [2.828, 6.01, -6.095], [5.831, 5.921, -6.077], [5.802, 4.873, -4.557], [2.89, 7.029, -4.557], [7.328, 10.013, -4.557], [1.364, 1.888, -4.557], [4.192, 3.996, -4.557], [4.5, 7.906, -4.557], [1.58, 3.888, -4.557], [7.111, 8.013, -4.557], [4.309, 0.045, -4.557], [4.382, 11.857, -4.557], [4.339, 10.824, -3.038], [4.352, 1.078, -3.038], [2.982, 4.062, -3.038], [5.709, 7.839, -3.038], [2.729, 9.947, -3.038], [5.962, 1.955, -3.038], [5.926, 9.839, -3.038], [2.766, 2.062, -3.038], [2.847, 5.996, -3.038], [5.844, 5.906, -3.038], [5.802, 4.873, -1.519], [2.89, 7.029, -1.519], [7.328, 10.013, -1.519], [1.364, 1.888, -1.519], [4.192, 3.996, -1.519], [4.5, 7.906, -1.519], [1.58, 3.888, -1.519], [7.111, 8.013, -1.519], [4.309, 0.045, -1.519], [4.382, 11.857, -1.519], [4.339, 10.824, 0.0], [4.352, 1.078, 0.0], [2.982, 4.062, 0.0], [5.709, 7.839, 0.0], [2.729, 9.947, 0.0], [5.962, 1.955, 0.0], [5.926, 9.839, 0.0], [2.766, 2.062, 0.0], [2.847, 5.996, 0.0], [5.844, 5.906, 0.0], [5.802, 4.873, 1.519], [2.89, 7.029, 1.519], [7.328, 10.013, 1.519], [1.364, 1.888, 1.519], [4.192, 3.996, 1.519], [4.5, 7.906, 1.519], [1.58, 3.888, 1.519], [7.111, 8.013, 1.519], [4.309, 0.045, 1.519], [4.382, 11.857, 1.519], [4.339, 10.824, 3.038], [4.352, 1.078, 3.038], [2.982, 4.062, 3.038], [5.709, 7.839, 3.038], [2.729, 9.947, 3.038], [5.962, 1.955, 3.038], [5.926, 9.839, 3.038], [2.766, 2.062, 3.038], [2.847, 5.996, 3.038], [5.844, 5.906, 3.038], [5.802, 4.873, 4.557], [2.89, 7.029, 4.557], [7.328, 10.013, 4.557], [1.364, 1.888, 4.557], [4.192, 3.996, 4.557], [4.5, 7.906, 4.557], [1.58, 3.888, 4.557], [7.111, 8.013, 4.557], [4.309, 0.045, 4.557], [4.382, 11.857, 4.557], [4.34, 10.831, 6.09], [4.35, 1.071, 6.102], [2.98, 4.046, 6.056], [5.714, 7.847, 6.056], [2.72, 9.971, 6.084], [5.969, 1.936, 6.09], [5.925, 9.846, 6.067], [2.765, 2.056, 6.067], [2.841, 5.984, 6.072], [5.854, 5.908, 6.071], [4.218, 3.972, 7.54], [4.477, 7.905, 7.539], [7.12, 8.024, 7.568], [1.579, 3.862, 7.582], [7.331, 10.045, 7.621], [5.814, 4.869, 7.591], [1.351, 1.865, 7.639], [2.88, 7.008, 7.606], [4.396, 11.855, 7.615], [4.301, 0.067, 7.643], [5.711, 7.85, 9.001], [3.004, 4.024, 9.014], [5.858, 5.918, 9.088], [2.837, 5.943, 9.105], [2.731, 10.013, 9.13], [5.923, 9.831, 9.106], [4.361, 10.854, 9.16], [5.967, 1.898, 9.179], [2.771, 2.07, 9.139], [4.337, 1.05, 9.217], [4.457, 7.843, 10.49], [4.241, 4.028, 10.521], [7.182, 7.962, 10.528], [1.513, 3.894, 10.613], [5.801, 4.972, 10.683], [4.411, 11.882, 10.718], [2.899, 6.91, 10.698], [7.425, 9.999, 10.723], [1.268, 1.893, 10.781], [4.29, 0.028, 10.77], [5.762, 7.81, 11.821], [2.959, 4.066, 11.87], [5.926, 9.639, 12.034], [4.402, 10.698, 12.145], [2.885, 9.734, 12.082], [5.762, 2.014, 12.194], [5.857, 6.02, 12.181], [2.774, 2.255, 12.192], [2.915, 5.859, 12.234], [4.2, 1.029, 12.359], [6.036, 3.197, 13.976], [5.93, 11.349, 14.133], [2.935, 11.28, 14.189], [3.006, 6.918, 14.247], [5.905, 6.896, 14.368], [4.45, 1.357, 15.552], [4.459, 9.09, 15.403], [4.446, 4.835, 15.56], [1.564, 1.273, 15.59], [7.356, 9.048, 15.455], [1.596, 4.877, 15.602], [3.022, 7.01, 17.018], [5.918, 11.03, 17.027], [3.006, 11.002, 17.042], [3.01, 3.07, 17.206], [5.929, 3.087, 17.193], [5.907, 7.043, 17.101], [1.572, 1.051, 18.611], [4.482, 1.056, 18.603], [4.458, 5.07, 18.643], [4.454, 9.028, 18.513], [1.572, 5.08, 18.662], [7.37, 9.029, 18.509], [3.021, 3.031, 20.173], [5.924, 3.042, 20.136], [5.922, 7.094, 20.068], [5.906, 10.966, 20.046], [3.013, 7.108, 20.074], [2.999, 10.968, 20.057], [4.461, 5.127, 21.599], [1.562, 5.121, 21.618], [7.359, 9.074, 21.603], [4.464, 0.93, 21.634], [4.477, 9.076, 21.598], [1.58, 0.936, 21.636]]}}], "notes_on_the_results": {"notes": ["the valence edge is the highest level on the k-mesh, without spin–orbit coupling, so the gap and the hole barrier may be a little over this method's converged values"]}, "run_times": ["structure search with the learned potential PET-MAD, 2 runs (213 to 226 atoms): 836 to 896 s each on 16 vCPUs (AMD EPYC).", "r²SCAN relaxation, 2 runs (213 to 226 atoms): 521 to 577 s each on 16 vCPUs (AMD EPYC).", "r²SCAN single point (226 atoms): 408 s on 60 vCPUs (AMD EPYC).", "r²SCAN single point (213 atoms): 321 s on 16 vCPUs (AMD EPYC)."]}